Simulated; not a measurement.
{"formula": "NiPd2Pt2", "space_group": "R-3m", "property": "orbital make-up of the electronic states", "method": {"name": "r²SCAN, with Löwdin's projections of the states", "program": "our DFT code", "known_error": "In our tests on 61 crystals, our DFT code and VASP agreed within 0.05 eV on a centre and 1 point on a share nine times in ten, but another choice of orbitals often changes a share by 10 to 60% of itself, and typically moves a centre by 0.1 eV, or by 0.3 for an early metal's d and 0.7 for a metal's p."}, "notes": ["Our DFT code projects the states on free atoms' orbitals, made orthogonal by Löwdin's method, and our own script averages over energy, so counts and shares are approximate.", "A shell's centre is the mean energy of the middle 80% of its filled states, over all its element's atoms, and its marks are the means around their 10% and 90% points. Its count includes its share of the bonds, so a formally empty shell has one too.", "Energies are from the Fermi level, and states are counted down to −12 eV. A shell may have gaps between its marks, so its centre is a mean and needn't be a level. Weight in a distant band can pull a mark far out, and the centre too.", "Densities of states are of both spins, and are converged to about 5%, except beside narrow peaks and in dips. Those at the Fermi level are averaged over about 0.1 eV, so beside a steep edge they take in its tail.", "The rest of the states lies in shells that aren't named, such as most elements' outer s, or in no orbital, as between the atoms. Most metals' empty p shells aren't projected on, so their neighbours' counts and shares take in part of that weight.", "These states are calculated without spin–orbit coupling, which would split Pt 5d.", "The remaining notes are on the crystal's structure and ground state.", "r²SCAN can give a metal moments that are too large, or that the real one lacks, and can choose the wrong order."], "caution": "The crystal's structure or ground state is in some doubt; see the notes after the results.", "structure": {"cell": {"a": 2.739, "c": 33.359}, "sites": [["Ni", "3a", 0, 0, 0], ["Pd", "6c", 0, 0, 0.1324], ["Pt", "6c", 0, 0, 0.395]], "relaxed_in": "r²SCAN", "starting_structure": "a calculated one from the Alexandria database"}, "values": {"filled_shells": {"Ni 3d": {"electrons_per_atom": 8.6, "centre_eV": -2.4, "lower_mark_eV": -4.6, "upper_mark_eV": -0.9}, "Pd 4d": {"electrons_per_atom": 9.3, "centre_eV": -2.51, "lower_mark_eV": -4.7, "upper_mark_eV": -0.5}, "Pt 5d": {"electrons_per_atom": 9.0, "centre_eV": -3.54, "lower_mark_eV": -5.9, "upper_mark_eV": -0.9}}, "states_at_the_fermi_level_per_eV_per_atom": 0.86, "mean_states_per_eV_per_atom_in_ranges_from_the_fermi_level": {"−1.5 to 0 eV": 1.57, "−0.3 to 0 eV": 1.11, "0 to 0.3 eV": 0.71, "0 to 1.5 eV": 0.55}, "shares_at_the_fermi_level_percent": {"Pd 4d": 54, "Pt 5d": 30, "Ni 3d": 8, "the rest": 9}, "states_at_the_fermi_level_per_eV_per_atom_of_its_element": {"Ni 3d": 0.33, "Pd 4d": 1.15, "Pt 5d": 0.63}}, "ground_state": {"method": "r²SCAN", "program": "our DFT code", "energy_above_hull_meV_per_atom": 10, "magnetic_order": "ferromagnetic"}, "notes_on_the_results": {"notes": ["Within 1.5 eV of the Fermi level the density of states, per eV and atom and averaged over about 0.1 eV, is highest (1.97) at −1.45 eV. Within 1.5 eV of the Fermi level it is lowest (0.27) at the upper end of that range.", "The remaining notes are on the crystal's structure and ground state.", "Another structure of this formula, one built by analogy with a form of CoPd₂Pt₂, in space group I4/mmm, lies 10 meV per atom below the crystal."]}, "run_times": {"this_property": ["Our DFT code, r²SCAN single point with density of states (5 atoms, 15×15×15 k-mesh, 28×28×28 k-mesh for the density of states, spin-polarised): 88 s on 16 vCPUs (AMD EPYC)."]}}